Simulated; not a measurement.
{"formula": "ErCd2", "space_group": "P6/mmm", "property": "relaxed structure and formation energy", "method": {"name": "r²SCAN", "program": "our DFT code", "known_error": "On compounds of trivalent lanthanides with 4f in the core in our tests, it missed measured volumes by 1.5% and five formation enthalpies by 0.1 eV per atom on average. Its competing phases and elements may have used one too. Put on one zero, their energies agreed within 0.13 meV per atom in nine of ten, but about one magnetic run in fifty ended in another state."}, "notes": ["A learned potential took the relaxation's first steps, and DFT finished it. No distortion of lower symmetry was looked for, except any that an order of spins or orbitals brings, so the crystal may be unstable against one.", "The hull is built from a list of measured and predicted phases of these elements, in the same method. Most of those were relaxed by a learned potential and then loosely by DFT, which in a few left the potential's cell as it was.", "The states at the Fermi level are averaged over about 0.1 eV.", "The formation energy is relative to hcp Er (taken without spin, though weak 5d moments would lower it by about 20 meV per atom) and hcp Cd.", "The relaxed crystal is itself among the listed phases, one from the Materials Project.", "Er is calculated as trivalent, with its 4f electrons held in the core, so their moment and levels are left out. Its PAW file is pslibrary's, regenerated with an added f projector that was set by agreement with VASP.", "Holding 4f in the core leaves false steps in formation energy from one lanthanide to the next. The energy above the hull mostly cancels these steps. A frozen 4f shell overstates the lanthanides' contraction. In our r²SCAN tests against measured cells, insulators' volumes were typically 2% too large with Pr or Nd and 1 to 2% too small with Dy to Tm, against 0.5% too large with Y, La or Lu."], "values": {"formation_energy_eV_per_atom": -0.356, "energy_above_hull_meV_per_atom": 0, "band_gap_eV": 0.0, "states_at_fermi_level_per_eV_per_atom": 0.62, "unenhanced_sommerfeld_coefficient_mJ_per_K2_per_mol_of_atoms": 1.47, "density_g_per_cm3": 9.21, "volume_Å3_per_atom": 23.56, "magnetic_order_without_4f_moments": "none", "dimensions_of_bonding": 3, "is_polar": false, "nearest_neighbours_Å": {"Cd–Cd": 2.82, "Er–Cd": 3.3}, "neighbours": {"Er": "12 Cd at 3.30 Å and 2 Er at 3.43 Å", "Cd": "5 Cd (3 at 2.82 and 2 at 3.43 Å) and 6 Er at 3.30 Å"}, "lowest_mixture_of_other_formulas": [{"formula": "ErCd3", "space_group": "Cmcm", "share_of_atoms": 0.667, "formation_energy_eV_per_atom": -0.307, "structure_is_from": "the Materials Project"}, {"formula": "ErCd", "space_group": "Pm-3m", "share_of_atoms": 0.333, "formation_energy_eV_per_atom": -0.38, "structure_is_from": "the Materials Project"}], "energy_above_that_mixture_meV_per_atom": -25}, "structure": {"cell": {"a": 4.88, "c": 3.426}, "sites": [["Er", "1a", 0, 0, 0], ["Cd", "2d", "1/3", "2/3", 0.5]], "relaxed_in": "r²SCAN", "before_relaxation": {"source": "a calculated one from the Materials Project", "space_group": "P6/mmm", "cell": {"a": 4.885, "c": 3.444}, "sites": [["Er", "1a", 0, 0, 0], ["Cd", "2d", "1/3", "2/3", 0.5]]}}, "notes_on_the_results": {"notes": ["Learned potentials relaxed some other structures of this formula and put them higher, and DFT didn't calculate them. The nearest is in space group P-3m1, and is estimated to lie about 70 meV per atom higher.", "No lower state came from starting with parallel or opposed spins."]}, "run_times": {"relaxation_and_ground_state": ["The learned potential PET-OMat, first guess at the structure, which DFT may not use (3 atoms): 12 s on 4 vCPUs (AMD EPYC).", "Our DFT code, r²SCAN single point, 10 runs: from 5 s (3 atoms, 490 k-points, light settings) to 18 s (6 atoms, 320 k-points, spin-polarised, light settings) on 4 vCPUs (AMD EPYC), summing to 82 s.", "Our DFT code, r²SCAN relaxation (3 atoms, 704 k-points, 5 steps): 9 s on 4 vCPUs (AMD EPYC).", "Our DFT code, r²SCAN relaxation (3 atoms, 3,724 k-points, 7 steps): 8 s on 16 vCPUs (AMD EPYC).", "Our DFT code, r²SCAN single point with band energies (3 atoms, 768 k-points, bands at 258 k-points): 11 s on 4 vCPUs (AMD EPYC).", "Together these used 9.7 vCPU-minutes."]}}